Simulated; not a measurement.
{"material": "amorphous Al₇₄B₁₂Ti₉Ca₅ oxide", "family": "silicate glasses and oxynitrides", "design": {"base": "Al", "second": "B", "second_percent": 12, "third": "Ca", "third_percent": 5, "fourth": "Ti", "fourth_percent": 9, "nitrogen": 0}, "nominal_atomic_percent": {"Al": 29.37, "B": 4.76, "Ca": 1.98, "O": 60.32, "Ti": 3.57}, "method": "One cell of this glass, which learned potentials quenched from the melt and DFT then relaxed. One cell's values scatter about the glass's. Springs kept the hot anions from pairing. So fast a quench leaves more disorder than a real glass has, and the composition may really crystallise or unmix. VASP then calculated the cells in r²SCAN+rVV10 at one k-point, without spin. A cell counts as relaxed if no force is over 0.15 eV/Å. A learned potential proposes how the ions follow a strain or a field, and directions in which it slides are pinned. That can leave one cell's modulus a fifth too high. The moduli are Voigt's averages, an upper bound. Neighbours are counted within 1.32 times the cation's usual distance to its three nearest anions, and their means are over the cations. The mean bond length averages each kind of bond's median. The formation energy is from the elements' crystals and molecules, whose runs had their own cutoff and k-meshes, with no correction. The electrons' responses are plain r²SCAN's. The spectrum is of independent electrons on a finer mesh, with the empty bands raised by HSE06's shift. Tauc's line is fitted where α is 30,000 to 200,000 per cm, and no gap is given where it ends well below the cells' lowest transitions. The index is at 633 nm, from ε∞ in a finite field, with that spectrum's dispersion.", "check_against_measurements": {"summary": "Against measurements on dense films and bulk glasses of oxides and oxynitrides, this method's mean error, and its root-mean-square error in a change, were: density 1% low and 5% (45 cases); Young's modulus 18% low and 21% (29 cases); index 1% high and 3% (34 cases); dielectric constant κ 3% low and 37% (76 cases); Tauc gap 13% low and 23% (31 cases, and 1 with no value). Over amorphous materials of all sorts, they were 1% high and 2% for 50 bond lengths, and 1% high and 13% for 53 coordination numbers. No formation energy or thermal conductivity was compared.", "properties": {"density": {"bar": "met", "least_change_taken_as_resolved": "12%"}, "Young's modulus": {"bar": "missed, with an error in a change of 21% (23% among films), against a bar of 11% and 64% for predicting no change", "least_change_taken_as_resolved": "26%"}, "refractive index": {"bar": "missed, with an error in a change of 4.1% among films, against a bar of 3.5% and 19% for predicting no change", "least_change_taken_as_resolved": "7%"}, "dielectric constant κ": {"bar": "missed, with an error in a change of 37% (45% among films), against a bar of 15% and 90% for predicting no change", "least_change_taken_as_resolved": "45%"}, "Tauc gap": {"bar": "missed, with an error in a change of 23%, against a bar of 9% and 39% for predicting no change", "least_change_taken_as_resolved": "26%"}, "mean bond length": {"bar": "missed, with an error in a change of 2.7% among films, against a bar of 2% and 22% for predicting no change", "least_change_taken_as_resolved": "4%"}, "mean coordination number": {"bar": "missed, with an error in a change of 13% (15% among films), against a bar of 10% and 69% for predicting no change", "least_change_taken_as_resolved": "17%"}}}, "atoms_in_the_cell": {"Al": 29, "B": 5, "Ca": 2, "O": 61, "Ti": 4}, "density_g_per_cm3": 3.055, "youngs_modulus_gpa": 132.388, "mean_coordination": 4.575, "mean_bond_length_angstrom": 1.834, "formation_energy_ev_per_atom": -3.152, "bulk_modulus_gpa": 102.073, "shear_modulus_gpa": 51.56, "failures": [], "structure_from_the_learned_potential": {"cubic_cell_side_angstrom": 10.435, "positions_angstrom": {"Al": [[0.633, 8.179, 3.512], [0.071, 8.828, 0.295], [0.561, 2.869, 9.659], [4.602, 5.639, 3.864], [2.014, 10.065, 2.456], [6.317, 9.763, 10.017], [2.988, 1.758, 0.763], [1.013, 5.317, 3.462], [5.621, 8.359, 4.856], [5.634, 2.409, 0.179], [2.675, 2.827, 4.06], [9.129, 6.337, 1.702], [5.765, 3.195, 7.706], [0.311, 1.802, 5.682], [7.684, 8.561, 7.093], [8.675, 1.053, 0.304], [0.494, 2.325, 2.42], [6.83, 4.961, 10.385], [3.737, 4.386, 6.321], [8.257, 8.461, 3.865], [6.152, 9.74, 2.674], [5.185, 10.135, 7.708], [3.182, 1.794, 8.152], [5.136, 6.908, 7.033], [2.203, 5.69, 8.684], [9.114, 4.123, 4.113], [5.97, 7.134, 1.615], [3.086, 9.218, 10.209], [7.798, 1.77, 6.729]], "B": [[4.302, 6.08, 9.649], [3.015, 6.971, 1.834], [6.721, 3.912, 2.566], [4.934, 1.835, 2.876], [10.11, 9.521, 5.903]], "Ca": [[3.115, 0.055, 5.222], [0.048, 0.255, 8.369]], "O": [[1.531, 2.02, 8.511], [4.018, 6.786, 8.464], [7.447, 6.126, 1.294], [1.848, 6.519, 2.408], [9.866, 2.341, 4.126], [6.149, 1.196, 2.724], [6.685, 3.619, 1.206], [5.347, 5.027, 6.889], [8.031, 5.31, 4.966], [6.818, 0.994, 0.084], [1.811, 1.267, 3.054], [6.064, 8.883, 1.078], [7.691, 1.083, 5.127], [4.924, 9.643, 3.917], [2.3, 5.119, 6.983], [4.638, 9.624, 9.404], [6.21, 1.358, 7.517], [2.178, 9.02, 3.821], [4.071, 2.984, 7.251], [9.512, 1.844, 6.912], [4.853, 6.771, 5.176], [0.165, 4.549, 5.125], [1.354, 2.428, 0.757], [5.069, 8.716, 6.604], [7.918, 9.968, 2.938], [3.317, 5.202, 9.957], [3.477, 4.477, 4.586], [9.411, 7.483, 2.949], [9.945, 7.058, 0.223], [9.167, 9.864, 10.26], [6.944, 6.94, 7.363], [5.836, 4.692, 3.159], [9.448, 2.123, 9.635], [3.586, 0.339, 7.344], [5.481, 6.235, 10.364], [7.335, 8.616, 5.382], [8.281, 5.21, 9.404], [3.059, 0.016, 1.092], [3.08, 7.758, 0.747], [4.011, 1.928, 9.759], [4.23, 1.946, 3.999], [4.272, 6.619, 2.393], [1.412, 9.3, 9.654], [9.825, 4.964, 2.64], [9.389, 9.1, 7.009], [9.853, 9.029, 4.66], [0.668, 0.022, 6.026], [9.356, 1.578, 1.864], [6.919, 9.476, 8.378], [4.429, 2.354, 1.672], [0.599, 9.181, 1.922], [0.976, 6.794, 4.732], [1.972, 2.304, 5.561], [0.713, 4.627, 9.364], [0.935, 6.816, 8.117], [9.389, 5.811, 7.155], [7.357, 3.485, 6.911], [6.005, 3.661, 9.375], [7.705, 3.297, 3.312], [6.564, 7.806, 3.234], [1.585, 3.718, 2.998]], "Ti": [[0.671, 5.904, 6.279], [7.623, 5.296, 6.643], [8.096, 1.349, 3.449], [9.873, 5.932, 9.081]]}}, "structure_relaxed_by_dft": {"cubic_cell_side_angstrom": 10.424, "positions_angstrom": {"Al": [[0.636, 8.16, 3.499], [0.067, 8.82, 0.29], [0.554, 2.878, 9.645], [4.593, 5.637, 3.86], [2.016, 10.055, 2.454], [6.317, 9.752, 10.008], [2.987, 1.761, 0.758], [1.016, 5.31, 3.455], [5.619, 8.352, 4.856], [5.628, 2.409, 0.176], [2.673, 2.823, 4.054], [9.123, 6.32, 1.691], [5.764, 3.205, 7.693], [0.314, 1.81, 5.685], [7.682, 8.549, 7.093], [8.66, 1.059, 0.302], [0.499, 2.322, 2.416], [6.823, 4.952, 10.385], [3.721, 4.374, 6.312], [8.257, 8.444, 3.863], [6.152, 9.724, 2.671], [5.183, 10.131, 7.7], [3.177, 1.795, 8.141], [5.13, 6.9, 7.033], [2.196, 5.693, 8.68], [9.102, 4.119, 4.104], [5.964, 7.123, 1.616], [3.083, 9.213, 10.191], [7.79, 1.77, 6.723]], "B": [[4.289, 6.07, 9.656], [3.007, 6.969, 1.822], [6.709, 3.902, 2.575], [4.938, 1.822, 2.881], [10.104, 9.507, 5.895]], "Ca": [[3.109, 0.046, 5.22], [0.053, 0.258, 8.36]], "O": [[1.524, 2.025, 8.496], [4.005, 6.769, 8.458], [7.438, 6.114, 1.305], [1.834, 6.52, 2.397], [9.86, 2.334, 4.124], [6.154, 1.183, 2.726], [6.679, 3.607, 1.212], [5.343, 5.018, 6.879], [8.027, 5.324, 4.947], [6.813, 0.995, 0.086], [1.818, 1.266, 3.058], [6.065, 8.868, 1.075], [7.698, 1.067, 5.128], [4.919, 9.635, 3.912], [2.289, 5.112, 6.981], [4.637, 9.618, 9.396], [6.204, 1.364, 7.51], [2.181, 9.001, 3.811], [4.071, 2.982, 7.246], [9.503, 1.855, 6.91], [4.851, 6.765, 5.174], [0.156, 4.545, 5.12], [1.349, 2.422, 0.752], [5.07, 8.706, 6.602], [7.922, 9.953, 2.933], [3.297, 5.195, 9.968], [3.468, 4.477, 4.578], [9.406, 7.463, 2.942], [9.931, 7.059, 0.219], [9.152, 9.859, 10.252], [6.938, 6.932, 7.374], [5.821, 4.688, 3.157], [9.43, 2.135, 9.628], [3.582, 0.341, 7.337], [5.473, 6.222, 10.365], [7.337, 8.6, 5.381], [8.282, 5.189, 9.416], [3.05, 0.019, 1.084], [3.081, 7.748, 0.727], [4.005, 1.937, 9.744], [4.236, 1.956, 4.006], [4.263, 6.625, 2.395], [1.407, 9.291, 9.638], [9.813, 4.947, 2.625], [9.387, 9.082, 7.008], [9.852, 9.012, 4.651], [0.666, 0.03, 6.019], [9.344, 1.583, 1.864], [6.917, 9.469, 8.37], [4.43, 2.338, 1.671], [0.598, 9.177, 1.916], [0.985, 6.777, 4.725], [1.972, 2.318, 5.563], [0.707, 4.632, 9.347], [0.925, 6.819, 8.106], [9.372, 5.795, 7.145], [7.354, 3.487, 6.887], [5.998, 3.665, 9.364], [7.69, 3.285, 3.329], [6.561, 7.803, 3.235], [1.586, 3.714, 2.992]], "Ti": [[0.663, 5.892, 6.273], [7.598, 5.297, 6.62], [8.103, 1.338, 3.447], [9.852, 5.933, 9.056]]}}, "run_times": ["melt and quench on the learned potential PET-MAD-S 1.6 (with VASP's single points, to correct its pressure), 6 runs (98 to 101 atoms): 5,661 to 6,335 s each on 4 vCPUs (AMD EPYC).", "r²SCAN+rVV10 relaxation in VASP, 6 runs (98 to 101 atoms): 235 to 628 s each on 16 vCPUs (AMD EPYC, Intel Xeon).", "r²SCAN response to a field in VASP, 4 runs (98 to 101 atoms): 708 to 2,012 s each on 16 vCPUs (AMD EPYC, Intel Xeon).", "r²SCAN+rVV10 force constants in VASP, 4 runs (98 to 101 atoms): 429 to 602 s each on 16 vCPUs (AMD EPYC, Intel Xeon).", "r²SCAN+rVV10 elastic constants in VASP, 6 runs (98 to 101 atoms): 817 to 1,537 s each on 16 vCPUs (AMD EPYC, Intel Xeon).", "HSE06 levels in VASP, 4 runs (98 to 101 atoms): 142 to 183 s each on 16 vCPUs (AMD EPYC, Intel Xeon).", "r²SCAN optical spectrum in VASP, 4 runs (98 to 101 atoms): 524 to 759 s each on 16 vCPUs (AMD EPYC, Intel Xeon)."]}